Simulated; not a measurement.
{"material": "amorphous In₅₂Sn₄₈ oxide", "nominal_atomic_percent": {"In": 18.98, "O": 63.5, "Sn": 17.52}, "how_its_cells_were_made": "The learned potential PET-MAD-S 1.6 cooled 6 melts of about 100 atoms (starting temperature 3300 to 3900 K) at 74 to 87 K/ps, with its pressure corrected to DFT's, to 45% of their starting temperature, and then to 300 K in a few ps. VASP, in r²SCAN+rVV10 without spin, then relaxed each glass's atoms and volume at 0 K. Springs kept the hot anions from pairing. So fast a quench leaves more disorder than a real glass has, and the composition may really crystallise or unmix.", "cell": "Number 3 of 6. One cell's values scatter about the glass's.", "atoms_in_the_cell": {"In": 18, "O": 61, "Sn": 17}, "structure": {"method": "A learned potential's quench, last relaxed in r²SCAN+rVV10 by our DFT code.", "cubic_cell_side_angstrom": 10.729, "positions_angstrom": {"In": [[2.96, 5.16, 0.28], [4.44, 4.61, 3.54], [6.29, 10.03, 0.13], [10.08, 6.19, 6.38], [7.56, 5.04, 8.76], [5.32, 7.2, 9.63], [0.95, 10.44, 8.49], [8.04, 1.88, 9.07], [10.5, 2.77, 6.78], [5.6, 10.36, 7.84], [9.07, 4.0, 1.21], [4.45, 7.86, 2.41], [6.05, 4.33, 0.9], [2.63, 4.83, 7.74], [10.58, 6.88, 9.8], [8.08, 0.59, 5.64], [8.22, 8.62, 7.74], [8.16, 4.56, 4.4]], "O": [[10.42, 10.51, 1.9], [4.45, 0.91, 3.76], [1.97, 3.94, 9.56], [1.38, 8.71, 6.5], [5.5, 0.6, 1.52], [9.99, 2.84, 8.85], [4.3, 6.56, 4.29], [1.55, 3.73, 6.39], [7.95, 8.72, 0.54], [4.53, 3.88, 10.36], [0.98, 6.41, 8.03], [3.37, 6.67, 6.57], [0.86, 6.27, 4.87], [4.21, 3.41, 7.74], [9.19, 9.08, 5.86], [10.45, 0.63, 7.02], [9.21, 4.29, 6.25], [2.9, 9.68, 1.77], [1.03, 9.07, 4.07], [2.81, 1.83, 0.4], [0.01, 2.77, 1.15], [9.26, 7.82, 2.87], [8.29, 6.54, 5.19], [6.72, 6.09, 10.59], [1.8, 1.45, 3.0], [9.88, 9.01, 8.97], [7.1, 2.4, 4.91], [2.32, 4.26, 3.28], [9.24, 5.93, 0.32], [3.79, 8.94, 4.34], [8.39, 2.18, 2.49], [3.98, 3.22, 5.05], [3.39, 6.44, 9.26], [4.43, 5.74, 1.68], [2.11, 9.06, 9.43], [1.07, 5.64, 0.86], [0.12, 8.34, 0.55], [8.03, 0.48, 10.55], [2.05, 0.73, 5.59], [7.45, 5.1, 2.35], [5.49, 3.1, 2.51], [8.93, 6.57, 8.18], [9.88, 4.7, 3.06], [7.1, 10.39, 4.04], [9.7, 0.38, 4.35], [2.14, 7.25, 2.74], [6.47, 8.85, 8.93], [6.54, 8.4, 5.98], [6.54, 7.73, 2.89], [0.07, 2.66, 4.55], [3.9, 9.41, 7.12], [5.21, 0.99, 6.34], [5.95, 6.15, 7.85], [0.11, 0.52, 10.16], [7.04, 3.2, 7.74], [6.07, 4.81, 5.29], [2.11, 1.5, 8.61], [7.68, 3.55, 10.39], [5.3, 0.9, 9.45], [7.68, 0.2, 7.6], [4.94, 8.48, 0.49]], "Sn": [[7.92, 8.37, 4.3], [5.6, 3.03, 6.31], [0.87, 5.58, 2.87], [1.07, 9.0, 2.11], [2.07, 2.71, 4.66], [10.37, 1.59, 2.84], [3.84, 10.61, 5.38], [5.53, 6.67, 5.97], [6.5, 1.43, 3.09], [2.37, 7.6, 4.84], [0.28, 10.18, 5.5], [3.47, 0.83, 1.99], [0.86, 2.35, 10.11], [7.95, 6.98, 1.52], [2.57, 7.9, 7.99], [9.54, 9.89, 0.13], [3.85, 2.26, 9.4]]}}, "density": {"method": "The volume that VASP's r²SCAN+rVV10 gave after the learned potential's quench.", "known_error": "It was 4% from the measured density (root mean square) in 45 oxide glasses and dense films.", "g_per_cm3": 6.8}, "thermal_conductivity": {"method": "Calculated by the harmonic theory of Allen and Feldman, in r²SCAN+rVV10 without spin, by our plane-wave PAW DFT code. That relaxed the cell's atoms again at its volume, to 0.003 eV/Å, and found its force constants by perturbation theory, at 500 eV and Γ. They were interpolated to 4×4×4 wavevectors, with the long-ranged forces of the Born charges. A mode's diffusivity sums its couplings to the others by the heat flux, and we gave that sum's delta function a Gaussian's standard deviation of 1.1 meV, which is four spacings of the lower half of the modes. The modes have Bose–Einstein statistics, and the structure is frozen at every temperature. Anharmonicity, the long free paths of sound waves, any electrons' heat and a film's interfaces are left out.", "known_error": "It usually reads low, and it failed its check on films. For about 55 bulk oxide glasses at room temperature, it gave a median 0.8 of the measured value, and 0.65 to 1.1 for eight in ten. About a quarter of those were measured as diffusivities, which we multiplied by our own heat capacities. For 19 oxide and nitride films the median was 0.8 too, but that range was 0.5 to 1.6, and it predicted the changes between one laboratory's films no better than assuming none. In–Zn and In–Ga–Zn oxides read 0.45 to 0.75, and no oxide of Hf or Zr could be checked. Other temperatures are nearly unchecked, and the cold values can be much lower still, as Si₃N₄'s was at 100 K.", "at_300_k_w_per_m_k": 0.821, "along_x_y_and_z_at_300_k_w_per_m_k": [0.768, 0.835, 0.859], "by_temperature_w_per_m_k": {"100 K": 0.457, "150 K": 0.603, "200 K": 0.703, "250 K": 0.773, "300 K": 0.821, "400 K": 0.879, "500 K": 0.911, "600 K": 0.929}}, "dielectric_response": {"method": "Perturbation theory in r²SCAN+rVV10 by our DFT code, on a shifted 2×2×2 mesh, with the ions' part from the harmonic modes at Γ. One soft mode can dominate that part in a cell.", "known_error": "These weren't themselves checked against measurements. In 356 oxide cells both constants were a median 2% above those of a method in VASP, whose static constant erred by about 25% against measured oxides. That one was 1.6 to 1.8 times too high for five of nine films with much La or Zr, and only 0.4 to 0.6 of the four highest measured constants, those of Nb₂O₅, SrTa₂O₆, LaLuO₃ and a bismuth borate.", "electronic_dielectric_constant": 4.5, "static_dielectric_constant": 16.8, "mean_born_charges_e": {"In": 3.35, "O": -2.13, "Sn": 4.1}}, "run_times": ["r²SCAN+rVV10 relaxation, perturbation theory with a field and Allen–Feldman sums in our DFT code (96 atoms): 593 s on 16 vCPUs (AMD EPYC)."]}